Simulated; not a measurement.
{"formula": "Mg2PdSi", "space_group": "R3m", "property": "plasma frequency and Fermi velocity", "method": {"name": "r²SCAN", "program": "The DFT code and BoltzTraP2 26.3.1", "known_error": "In our tests on 28 metals, its plasma frequencies missed the measured ones by 13% in the median and were mostly too high, most of all in the magnets Fe and FeSn, at 1.7 and 2.6 times the measured."}, "notes": ["BoltzTraP2 interpolated the bands from 280 irreducible k-points. The sums over the Fermi surface are at 300 K, without spin–orbit coupling. The plasma frequency is Drude's, unscreened. All electrons are taken to have one mean free path λ, which isn't calculated. Correlations that make electrons heavier are left out."], "caution": "The crystal's structure or ground state is in some doubt; see the notes after the results.", "values": {"plasma_frequency_eV": 6.08, "rms_fermi_velocity_1e5_m_per_s": 9.8, "resistivity_times_mean_free_path_1e-16_ohm_m2": 13.2, "lowest_plasma_frequency_eV": 4.31, "highest_plasma_frequency_eV": 6.8, "resistivity_times_mean_free_path_along_best_axis_1e-16_ohm_m2": 10.8, "resistivity_times_mean_free_path_along_worst_axis_1e-16_ohm_m2": 24.2}, "structure": {"cell": {"a": 4.279, "c": 13.334}, "sites": [["Mg", "3a", 0, 0, 0], ["Mg", "3a", 0, 0, 0.2125], ["Pd", "3a", 0, 0, 0.4238], ["Si", "3a", 0, 0, 0.7812]], "relaxed_in": "r²SCAN", "starting_structure": "a calculated one from the Alexandria database"}, "ground_state": {"method": "r²SCAN", "program": "dft", "energy_above_hull_meV_per_atom": 51, "magnetic_order": "none"}, "notes_on_the_results": {"notes": ["The plasma frequency is 6.80 eV in the ab plane and 4.31 along c, with a root mean square of 6.08. On their own k-mesh, these sums have 0.26 states per eV and atom at the Fermi level.", "The resistivity times λ is 10.8 × 10⁻¹⁶ Ω m² in the ab plane and 24.2 along c, with a harmonic mean of 13.2.", "The remaining notes are on the crystal's structure and ground state.", "Another structure of this formula, one built by analogy with a form of Mg₂PtSi, in space group P6_3/mmc, lies 12 meV per atom below the crystal."]}, "run_times": {"this_property": ["r²SCAN single point with band energies, 3 runs (4 atoms, 675 k-points): from 17 s (bands at 146 k-points) to 23 s (bands at 280 k-points) on 4 vCPUs, summing to 57 s.", "BoltzTraP2, band interpolation and Boltzmann transport, 2 runs (4 atoms, 3 bands): 6 s (146 irreducible k-points) and 8 s (280 irreducible k-points) on 4 vCPUs (Intel Xeon).", "Together these used 4.7 vCPU-minutes."]}}